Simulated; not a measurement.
{"formula": "MnPt3", "space_group": "Pm-3m", "property": "magnetic ground state among collinear orders", "method": {"name": "r²SCAN", "program": "dft", "known_error": "On metals of V to Ni other than oxides and halides in our tests, it told rightly whether a magnet has a net moment or is an antiferromagnet in 82 of 96, made strong magnets' net moments 14% too large on average, and gave moments to 13 of 22 that have no magnetic order."}, "notes": ["The moments are spins alone, and a site's is that within a sphere whose radius is about 0.4 of its atom's shortest bond.", "The values with spin–orbit coupling rest on a further run, with no atom moved and the spins started along c. All the others leave it out.", "The polarisation is averaged over about 0.1 eV.", "Moments that are too large can reverse the polarisation's sign, as they do in iron.", "In our tests r²SCAN made most magnetic metals' net moments too large, a few by over half. A weak moment can be several times too large, and even a large one may not be real."], "caution": "Some of these results are doubtful; see the notes after them.", "values": {"magnetic_order": "ferromagnetic", "kind_of_order_is_decided_in_this_method": true, "net_moment_μB_per_formula_unit": 4.55, "magnetisation_T": 0.89, "site_moments_μB": {"Mn": 4.06, "Pt": 0.19}, "spin_polarisation_at_fermi_level_percent": 22, "with_spin_orbit": {"sizes_of_spin_moments_μB": {"Mn": 4.04, "Pt": 0.19}, "net_spin_moment_μB_per_formula_unit": 4.54}, "without_it_on_the_same_k_points": {"sizes_of_spin_moments_μB": {"Mn": 4.06, "Pt": 0.19}, "net_spin_moment_μB_per_formula_unit": 4.57}, "list_of_orders": [{"order": "parallel spins", "energy_meV_per_magnetic_atom": 0}, {"order": "spins opposed in 2/3 of the Mn–Mn pairs at 3.91 Å", "energy_meV_per_magnetic_atom": 24}, {"order": "spins opposed in 1/6 of the Mn–Mn pairs at 3.91 Å", "energy_meV_per_magnetic_atom": 32}, {"order": "spins opposed in 1/3 of the Mn–Mn pairs at 3.91 Å", "energy_meV_per_magnetic_atom": 41}, {"order": "spins opposed in all of the Mn–Mn pairs at 3.91 Å", "energy_meV_per_magnetic_atom": 209}]}, "measured": ["The measured magnetic order is ferromagnetic, by magnetisation measurements, on epitaxial films (Meng et al., arXiv:2604.06619, 2026).", "The measured net moment is 4.04 ± 0.08 μB per formula unit, on a bulk sample (quoted by Wierman and Kirby, Journal of Magnetism and Magnetic Materials, 1996).", "The measured ordered moment of its Mn atoms is 3.6 μB (quoted by Galanakis and Şaşıoğlu, arXiv:1110.2156, 2011).", "The measured ordered moment of its Pt atoms is 0.17 μB, at 77 K, by neutron diffraction (Pickart and Nathans, Journal of Applied Physics, 1962).", "A real order can be non-collinear, or repeat over a longer distance than any of the few arrangements that are calculated.", "A measured moment includes the orbital part, which a calculation without spin–orbit coupling leaves out.", "An ordered moment that is measured by neutrons includes the orbital part, and in an antiferromagnet is lowered by zero-point fluctuations of the spins, while a calculated one is the spin within a sphere.", "Measured: ordered moment 0.26 μB (Cu3Au type, for Pt).", "Measured: ordered moment 3.72 μB (for Mn, Mn site, incompletely ordered alloy, polarized neutron diffraction).", "Measured: ordered moment 0.17 μB (Cu3Au type, for Pt, 77 K, neutron diffraction and magnetization).", "Measured: ordered moment 3.6 μB (for Mn).", "Measured: ordered moment 0.17 μB (Cu3Au type, for Pt).", "Measured: saturation magnetisation 0.5 T (AuCu3 type, 293 K).", "Measured: saturation magnetisation 0.8 T (annealed, atomically ordered).", "Measured: saturation magnetisation 0.8 T (AuCu3 type, 80 K).", "Measured: saturation moment per atom 1.03 μB (Cu3Au type, 77 K).", "Measured: saturation moment per atom 1.01 μB."], "structure": {"cell": {"a": 3.909}, "sites": [["Mn", "1a", 0, 0, 0], ["Pt", "3c", 0, 0.5, 0.5]], "relaxed_in": "r²SCAN", "starting_structure": "a measured one from the Crystallography Open Database"}, "ground_state": {"method": "r²SCAN", "program": "dft", "energy_above_hull_meV_per_atom": 0}, "notes_on_the_results": {"notes": ["By their coarse meshes of k-points, the list's energies can be several meV off.", "Learned potentials relaxed some other structures of this formula and put them higher, and DFT didn't calculate them, so one may still be lower.", "This is the lowest state found from five collinear starts. The list's distances and energies, per Mn, are from rougher runs with fewer k-points, on the structure relaxed from parallel spins. With the two compared states relaxed and with the full k-points, the best other state lies 29 meV per Mn higher."]}}